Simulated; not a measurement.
{"formula": "AgVO3", "space_group": "C2/c", "property": "relaxed structure and formation energy", "method": {"name": "r²SCAN", "program": "dft", "known_error": "On oxides and halides in our tests, it missed measured formation enthalpies by 0.07 eV per atom and volumes by 1% on average. Its competing phases and elements may have used any of our builds. Put on one zero, their energies agreed within 0.13 meV per atom in nine of ten, but about one magnetic run in fifty ended in another state."}, "notes": ["A learned potential took the relaxation's first steps, and DFT finished it. No distortion of lower symmetry was looked for, except any that an order of spins or orbitals brings, so the crystal may be unstable against one.", "The hull is built from a list of measured and predicted phases of these elements, in the same method. Most of those were relaxed by a learned potential and then loosely by DFT, which in a few left the potential's cell as it was.", "In our tests the cohesive energies of 22 transition metals missed by 0.4 eV per atom on average, and a compound carries its elements' errors in proportion.", "A label such as Ag1 counts that element's sites, in the structure's order.", "A crystal with this formula and space group has been made, but this one began from another, predicted structure, and needn't have the same arrangement of atoms.", "The formation energy is relative to fcc Ag, bcc V and O₂ molecules.", "The relaxed crystal is itself among the listed phases, one from the Materials Project.", "r²SCAN puts Cu's and Ag's filled d levels too high, so such a compound's gap is typically 0.8 to 1.5 eV too narrow, and can close."], "structure": {"cell": {"a": 10.722, "b": 9.979, "c": 5.77, "beta": 110.76}, "sites": [["Ag", "4e", 0, 0.0883, 0.25], ["Ag", "4e", 0, 0.7588, 0.25], ["V", "8f", 0.185, 0.4167, 0.234], ["O", "8f", 0.1306, 0.2628, 0.1414], ["O", "8f", 0.1314, 0.4674, 0.48], ["O", "8f", 0.1491, 0.0815, 0.6573]], "relaxed_in": "r²SCAN", "before_relaxation": {"source": "a calculated one from the Alexandria database", "space_group": "C2/c", "cell": {"a": 11.085, "b": 10.575, "c": 5.888, "beta": 112.77}, "sites": [["Ag", "4e", 0, 0.0961, 0.25], ["Ag", "4e", 0, 0.7658, 0.25], ["V", "8f", 0.1891, 0.418, 0.2346], ["O", "8f", 0.1288, 0.2713, 0.1417], ["O", "8f", 0.1383, 0.4737, 0.4752], ["O", "8f", 0.1441, 0.0847, 0.6472]]}}, "values": {"formation_energy_eV_per_atom": -1.849, "energy_above_hull_meV_per_atom": 5, "cohesive_energy_eV_per_atom": 5.06, "band_gap_eV": 2.0, "gap_is_direct": false, "least_direct_gap_eV": 2.19, "density_g_per_cm3": 4.76, "volume_Å3_per_atom": 14.43, "magnetic_order": "none", "dimensions_of_bonding": 3, "is_polar": false, "nearest_neighbours_Å": {"V–O": 1.66, "Ag–O": 2.21}, "neighbours": {"Ag1": "6 O (2 at 2.33, 2 at 2.45 and 2 at 2.51 Å) [AgO₆ octahedron, angles 86 to 95°]", "Ag2": "4 O (2 at 2.21 and 2 at 2.45 Å) [AgO₄, with angles of 93, 94, 99 and 169°]", "V": "4 O (2 at 1.66, 1 at 1.78 and 1 at 1.79 Å) [VO₄ tetrahedron]", "O1": "1 V at 1.66 Å and 2 Ag at 2.21 and 2.45 Å", "O2": "2 V at 1.78 and 1.79 Å (137° apart)", "O3": "1 V at 1.66 Å and 3 Ag (1 at 2.33, 1 at 2.45 and 1 at 2.51 Å)"}, "shortest_distances_of_other_pairs_Å": {"Ag–Ag": 3.26, "Ag–V": 3.3, "V–V": 3.33}, "lowest_mixture_of_other_formulas": [{"formula": "AgV3O8", "space_group": "P2_1/m", "share_of_atoms": 0.6, "formation_energy_eV_per_atom": -2.23, "structure_is_from": "the Materials Project"}, {"formula": "Ag3VO4", "space_group": "C2/c", "share_of_atoms": 0.4, "formation_energy_eV_per_atom": -1.264, "structure_is_from": "the Materials Project"}], "energy_above_that_mixture_meV_per_atom": -5}, "measured": ["Measured on AgVO3 (orthorhombic): density 5200 kg/m³, or 5.2 g/cm³.", "Measured on AgVO3 (orthorhombic): density 5200 kg/m³.", "Measured: volume 14.08 Å³/atom (diffraction)."], "notes_on_the_results": {"notes": ["Through its 6 O, Ag1 shares edges with 5 Ag, and corners with 6 V. Through its 4 O, Ag2 shares edges with 3 Ag, and corners with 4 V. Through its 4 O, V shares corners with 5 Ag and 2 V (V–O–V 137°).", "The crystal lies 5 meV per atom above another structure of this formula, one from the Materials Project in space group Cm. That structure has a formation energy of −1.854 eV per atom and 12.5 Å³ per atom, and is listed with 20 atoms in its primitive cell. On its own mesh of k-points, that structure's gap is 1.8 eV in r²SCAN. The Materials Project or the COD lists a sample in that space group.", "No moments survive from a start with parallel spins.", "The band gap is indirect, from Γ to a point near k = (1.13, 0, −0.32). The least direct gap lies at a point near k = (0, 0.13, 0). Here k is in the reciprocal axes of the conventional cell."]}, "run_times": {"relaxation_and_ground_state": ["The learned potential PET-OMat, first guess at the structure, which DFT may not use (20 atoms): 9 s on 4 vCPUs (Intel Xeon).", "r²SCAN single point (20 atoms, 32 k-points, spin-polarised): 34 s on 4 vCPUs (Intel Xeon).", "r²SCAN single point (20 atoms, 144 k-points): 19 s on 16 vCPUs (Intel Xeon).", "r²SCAN relaxation (20 atoms, 32 k-points, 9 steps): 15 s on 16 vCPUs (Intel Xeon).", "r²SCAN single point with band energies, 3 runs (20 atoms, 36 k-points): from 12 s (bands at 31 k-points) to 26 s (bands at 89 k-points) on 16 vCPUs (Intel Xeon), summing to 51 s.", "Together these used 26 vCPU-minutes."]}}